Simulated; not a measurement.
{"formula": "Mn2B", "space_group": "I4/mcm", "property": "relaxed structure and ground state", "method": {"name": "r²SCANh", "program": "dft", "in_general": "The crystal is relaxed with density functional theory in a plane-wave PAW code, using r²SCANh, a hybrid of r²SCAN with a tenth of exact exchange, with spin. DFT starts from a learned potential's guess (PET-MAD or PET-OMat) where that lies near the starting structure, and from the starting structure too where the guess goes far. A few collinear magnetic orders are tried wherever a moment survives, and the relaxation keeps the starting symmetry unless such an order lowers it. All this is at 0 K, for perfectly ordered crystals, without zero-point energy, spin–orbit coupling, a Hubbard U or long-range dispersion forces. Here r²SCAN relaxes each crystal first and searches its magnetic orders. r²SCANh then relaxes it again on a coarser k-mesh, and its energy is corrected to the usual mesh by the change that r²SCAN shows between the two. That leaves an error of about 2 meV per atom in an insulator, and up to 20 in a metal. Where both functionals give a crystal no moments and a gap of over 0.15 eV, and r²SCAN shows that the coarser mesh displaces its structure, that is corrected in the same way.", "caveats": ["In a magnetic alloy or element, r²SCANh has several states of the d orbitals, and one of lower symmetry may lie below this one. In our tests in HSE06 one did in four of eight such metals, by 0.04 to 0.21 eV per atom. Opposed spins can themselves lower the symmetry and reach such a state, so the difference between the two orders may be off by as much."]}, "notes": ["In a magnetic alloy or element, r²SCANh has several states of the d orbitals, and one of lower symmetry may lie below this one. In our tests in HSE06 one did in four of eight such metals, by 0.04 to 0.21 eV per atom. Opposed spins can themselves lower the symmetry and reach such a state, so the difference between the two orders may be off by as much.", "r²SCANh began from r²SCAN's result, and ran on a coarser k-mesh. Its energy is corrected to the usual mesh by the change that r²SCAN shows between the two, which in a metal leaves it uncertain by 5 to 20 meV per atom."], "structure": {"cell": {"a": 5.155, "c": 4.296}, "sites": [["Mn", "8h", 0.1648, 0.6648, 0], ["B", "4a", 0, 0, 0.25]], "relaxed_in": "r²SCANh", "starting_structure": "a measured one from the Crystallography Open Database", "before_relaxation": {"space_group": "I4/mcm", "cell": {"a": 5.148, "c": 4.208}, "sites": [["Mn", "8h", 0.163, 0.663, 0], ["B", "4a", 0, 0, 0.25]]}}, "values": {"volume_Å3_per_atom": 9.51, "density_g_per_cm3": 7.02, "formation_energy_eV_per_atom": 0.037, "band_gap_eV": 0.0, "magnetic_order": "antiferromagnetic", "net_spin_moment_μB_per_formula_unit": 0.0, "largest_atomic_spin_moment_μB": 3.17}, "measured": ["Measured at an unlisted temperature: a = 5.148 Å and c = 4.208 Å (Acta Chemica Scandinavica, 1950; COD 1511237). The relaxed volume is 2.4% larger. In the measured cell, the relaxed fractional coordinates put every atom within 0.02 Å of its measured place."], "notes_on_the_results": {"notes": ["Relaxed Mn₂B: space group I4/mcm, 6 atoms in the primitive cell, 9.51 Å³ per atom, 7.02 g/cm³", "Neighbours: Mn has 4 B at 2.20 Å and 11 Mn at 2.40 to 2.74 Å. B has 2 B at 2.15 Å and 8 Mn at 2.20 Å.", "Formation energy: 0.037 eV per atom, from antiferromagnetic δ-Mn (space group Im-3m, not its usual form) and α-rhombohedral B (space group R-3m).", "Magnetism: antiferromagnetic, with no net moment. Spins are opposed in all of the Mn–Mn pairs at 2.40 Å and in all at 2.48 Å. The spins form alternating (110) layers, 1.2 to 2.4 Å apart. The moments within atomic spheres, whose radii are about 0.4 of each atom's shortest bond and so grow with it, are Mn ±3.16 and 0.00 μB. r²SCAN searched the magnetic orders from 16 collinear starts, and its best with opposed spins was then relaxed in r²SCANh, as were parallel spins. In r²SCANh it lies 21 meV per Mn below them, give or take 30 on these k-meshes, which is too little to rank them. In r²SCAN itself, the best order with opposed spins lies 277 meV per magnetic atom below parallel spins.", "This order strains the crystal by up to 1.7%, which is averaged out in the structure above.", "r²SCAN had relaxed the crystal to 9.16 Å³ per atom.", "Band gap (r²SCANh): none, so it is a metal."]}, "run_times": {"this_calculation": ["r²SCAN single point, 27 runs: from 3 s (6 atoms, 9×9×9 k-mesh, light settings) to 34 s (6 atoms, 12×12×12 k-mesh, spin-polarised) on 4 vCPUs (AMD EPYC), summing to 4.1 min.", "r²SCAN single point, 2 runs (spin-polarised): 6 s (12 atoms, 384 k-points, light settings) and 8 s (6 atoms, 12×12×12 k-mesh) on 16 vCPUs (AMD EPYC).", "r²SCAN relaxation (6 atoms, 9×9×9 k-mesh, spin-polarised, 10 steps): 15 s on 4 vCPUs (AMD EPYC).", "r²SCAN relaxation, 4 runs (6 atoms, spin-polarised): from 6 s (9×9×9 k-mesh, 8 steps) to 12 s (9×9×9 k-mesh, 7 steps) on 16 vCPUs, summing to 32 s.", "r²SCANh single point, 6 runs (6 atoms, 6×6×6 k-mesh, spin-polarised): 28 to 81 s each on 16 vCPUs (AMD EPYC), summing to 5.0 min.", "r²SCANh relaxation, 3 runs (6 atoms, 6×6×6 k-mesh, spin-polarised): from 75 s (2 steps) to 3.9 min (9 steps) on 16 vCPUs, summing to 8.8 min.", "Together these used 4.2 vCPU-hours."]}}